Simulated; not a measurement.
{"formula": "YCoSb2", "space_group": "P4/nmm", "property": "Mössbauer parameters", "of": {"nucleus": "121Sb"}, "method": {"name": "r²SCAN", "program": "dft", "known_error": "In our tests its isomer shifts missed 16 measured ones by 0.5 mm/s on average, and its quadrupole couplings missed 83 measured ones of various elements, three of them Sb's, by 10% in the median."}, "notes": ["The parameters are for atoms at rest. Velocities are for the γ ray of 37.13 keV. The coupling is eQVzz, for the ground level's tabulated quadrupole moment Q of −543 mb (Stone, IAEA, INDC(NDS)-0833, 2021). A site's number counts its element's sites in the structure's order.", "The hyperfine field rests on the calculated magnetic order, leaves out its orbital and dipolar parts, and isn't given as a value. At Sb in Pd₂MnSb it was 15% too large (Phys. Rev. C 13, OSTI 7362589).", "The isomer shift is against InSb, from the density at the nucleus by a straight line that is fitted to the measured shifts of 16 sites. In our tests that line put InSb itself at +0.47 mm/s, and not at zero. How well it ranks similar crystals hasn't been tested.", "Spin–orbit coupling is left out, which can move the gradients at and beside Sb. In our tests it moved some heavy elements' by next to nothing, and Bi's in Bi₂Se₃ by over half.", "The gradients are those of the magnetic state, whose order, uneven filling of the orbitals or slight distortion can give a site a gradient or an asymmetry that the structure's symmetry forbids.", "A range runs over a site's atoms, which the magnetic state makes differ.", "The remaining notes are on the crystal's structure and ground state.", "r²SCAN puts the magnetic metals Cr, Fe and Co too low in energy beside many of their compounds, so one that has been made can seem unstable, most of all where that element is among its competing phases.", "r²SCAN can give a metal moments that are too large, or that the real one lacks, and can choose the wrong order."], "caution": "The crystal's structure or ground state is in some doubt; see the notes after the results.", "values": {"sites": {"Sb1": {"isomer_shift_mm_per_s": -1.34, "quadrupole_coupling_mm_per_s": 14.36, "Vzz_1e21_V_per_m2": -32.8, "asymmetry": 0.01, "Vzz_axis": "along c", "contact_hyperfine_field_T": null}, "Sb2": {"isomer_shift_mm_per_s": {"from": 1.65, "to": 1.72}, "quadrupole_coupling_mm_per_s": {"from": -2.14, "to": -1.66}, "Vzz_1e21_V_per_m2": {"from": 3.78, "to": 4.87}, "asymmetry": {"from": 0.41, "to": 0.59}, "Vzz_axis": "along c", "contact_hyperfine_field_T": null}}, "mean_isomer_shift_mm_per_s": 0.17}, "structure": {"origin_choice": 2, "cell": {"a": 4.337, "c": 9.475}, "sites": [["Y", "2c", 0.25, 0.25, 0.2379], ["Co", "2a", 0.75, 0.25, 0], ["Sb", "2b", 0.75, 0.25, 0.5], ["Sb", "2c", 0.25, 0.25, 0.8608]], "relaxed_in": "r²SCAN", "starting_structure": "a calculated one from the Alexandria database"}, "ground_state": {"method": "r²SCAN", "program": "dft", "energy_above_hull_meV_per_atom": 110, "magnetic_order": "antiferromagnetic"}, "notes_on_the_results": {"notes": ["At Sb1 the calculation gives a contact hyperfine field of zero.", "At Sb2 the calculation gives a contact hyperfine field of size 0.0 to 6.4 T.", "By Löwdin's projections, Sb1's valence shell holds 1.68 s and 3.43 p electrons, of which the p orbital along the axis of Vzz holds 1.38 electrons, and the two across it 1.02 each on average; Sb2's valence shell holds 1.55 s and 3.78 p electrons, of which the p orbital along the axis of Vzz holds 1.24 electrons, and the two across it 1.27 each on average. These counts move charge from anions to cations, so they compare only between sites with like neighbours, and to about 0.03 electron. In our tests such counts followed large changes of a gradient, but not always those of about 10%. In a few test crystals an s electron was worth about −19 mm/s of shift, and a p electron +1.", "The remaining notes are on the crystal's structure and ground state.", "In its magnetic order, a distortion shifts atoms by up to 0.03 Å, which is averaged out in the structure that is given."]}, "run_times": {"this_property": ["r²SCAN single point with electric field gradients, 2 runs (32 atoms, spin-polarised): 80 s (105 k-points) and 2.5 min (144 k-points) on 16 vCPUs (Intel Xeon).", "r²SCAN single point (32 atoms, 128 k-points, spin-polarised): 3.0 min on 16 vCPUs (Intel Xeon).", "Together these used 1.8 vCPU-hours."]}}